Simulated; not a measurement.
{"formula": "BaAuScTe3", "space_group": "P2_1/m", "property": "phonon spectrum", "method": {"name": "harmonic phonons by finite displacements in r²SCAN+rVV10", "program": "Our DFT code for the forces and phonopy 4.13 for the interpolation, with our own scripts for the force constants and sums", "known_error": "In our tests of r²SCAN, 11 of 136 crystals with a measured structure had an imaginary mode, and in 7 crystals whose lowest mode was at 20i to 73i cm⁻¹, VASP's lay within 9 cm⁻¹ of it."}, "notes": ["The force constants are from frozen waves at 8 distinct wavevectors, on a superlattice that is at least 8 Å across.", "The LO–TO splitting is from Born charges and ε∞ found by perturbation theory in our DFT code with r²SCAN.", "The optical frequencies at Γ are without the shift of the longitudinal modes.", "The zone's boundary is listed only where a wave doubles the cell.", "The dispersion's lines are in the reciprocal axes of the conventional cell, and run from Γ up to the wave that doubles the primitive cell. A point with * is interpolated, which is least sure for the lowest branches, and can make a real mode imaginary. At ζ = 0 the longitudinal modes have their shift for that direction. On a superlattice under 10 Å across, a low mode with * can be off by half or more, as one was in our test of HfVGe.", "A negative frequency is an imaginary one.", "Wavevectors q are in the reciprocal axes of the conventional cell.", "The values leave out spin–orbit coupling.", "The remaining notes are on the crystal's structure and ground state.", "The ground state's two gaps alone don't show whether spin–orbit coupling has inverted the bands.", "Without spin–orbit coupling, a narrow gap in r²SCAN+rVV10 of a compound of Sb, Te, Hg or Tl can be too wide as well as too narrow.", "With spin–orbit coupling a gap in r²SCAN+rVV10 is usually too narrow, unless the bands are inverted, so it needn't be nearer the real one than the gap without."], "caution": "Some of these results are doubtful; see the notes after them.", "structure": {"cell": {"a": 8.697, "b": 4.363, "c": 10.063, "beta": 105.86}, "sites": [["Ba", "2e", 0.2103, 0.25, 0.267], ["Au", "2e", 0.0779, 0.25, 0.5899], ["Sc", "2e", 0.6809, 0.25, 0.1584], ["Te", "2e", 0.1013, 0.25, 0.8709], ["Te", "2e", 0.5528, 0.25, 0.8548], ["Te", "2e", 0.7305, 0.25, 0.4548]], "relaxed_in": "r²SCAN+rVV10", "starting_structure": "a calculated one from the Alexandria database"}, "values": {"has_imaginary_modes": true, "most_imaginary_frequency_cm-1": -6, "most_imaginary_at": "q = (1/2, 0, 1/2)", "highest_frequency_cm-1": 242, "optical_frequencies_at_gamma_cm-1": [-6, 29, 35, 36, 41, 42, 55, 60, 61, 77, 80, 85, 87, 87, 95, 100, 102, 103, 107, 110, 112, 113, 115, 123, 125, 134, 134, 156, 158, 183, 202, 213, 231], "highest_longitudinal_frequency_at_gamma_cm-1": 242, "frequencies_at_zone_boundary_cm-1": {"q = (1/2, 0, 1/2)": [-6, 8, 26, 35, 36, 40, 46, 47, 58, 62, 63, 64, 69, 76, 77, 84, 85, 90, 94, 94, 104, 109, 112, 113, 113, 116, 124, 127, 135, 144, 156, 158, 186, 202, 219, 242], "q = (1/2, 0, 0)": [-6, 19, 28, 28, 40, 45, 51, 51, 51, 54, 60, 66, 69, 71, 76, 76, 83, 91, 96, 103, 108, 109, 109, 113, 116, 116, 125, 126, 136, 137, 155, 158, 199, 207, 217, 236], "q = (0, 0, 1/2)": [-5, 21, 21, 26, 32, 36, 39, 42, 46, 48, 55, 60, 75, 77, 79, 85, 95, 96, 100, 102, 103, 109, 110, 111, 112, 116, 123, 127, 132, 138, 156, 159, 204, 211, 214, 235], "q = (0, 1/2, 0)": [10, 10, 38, 38, 48, 48, 57, 57, 67, 67, 69, 69, 80, 80, 94, 94, 100, 100, 106, 106, 112, 112, 117, 117, 120, 120, 126, 126, 135, 135, 164, 164, 189, 189, 213, 213], "q = (1/2, 1/2, 0)": [12, 12, 38, 38, 48, 48, 61, 61, 68, 68, 73, 73, 86, 86, 87, 87, 98, 98, 107, 107, 108, 108, 120, 120, 123, 123, 125, 125, 133, 133, 164, 164, 185, 185, 213, 213], "q = (0, 1/2, 1/2)": [13, 13, 36, 36, 48, 48, 58, 58, 67, 67, 69, 69, 80, 80, 94, 94, 101, 101, 104, 104, 108, 108, 117, 117, 124, 124, 127, 127, 133, 133, 164, 164, 186, 186, 217, 217], "q = (1/2, 1/2, 1/2)": [13, 13, 36, 36, 49, 49, 61, 61, 66, 66, 69, 69, 88, 88, 90, 90, 98, 98, 105, 105, 111, 111, 119, 119, 124, 124, 125, 125, 131, 131, 164, 164, 188, 188, 211, 211]}, "dispersion_cm-1": {"(ζ, 0, 0)": {"ζ = 0": [-6, 0, 0, 0, 31, 35, 36, 41, 42, 55, 60, 61, 77, 80, 85, 87, 94, 95, 100, 103, 103, 107, 112, 113, 115, 116, 125, 125, 134, 135, 156, 158, 202, 206, 213, 233], "ζ = 1/4*": [-6, 15, 19, 27, 31, 37, 39, 44, 51, 57, 60, 62, 73, 78, 81, 81, 86, 97, 100, 102, 103, 109, 113, 113, 114, 115, 124, 127, 135, 136, 156, 158, 200, 206, 215, 234], "ζ = 5/12*": [-6, 19, 25, 30, 39, 44, 44, 48, 55, 57, 60, 65, 68, 74, 76, 77, 84, 92, 96, 103, 107, 110, 110, 113, 115, 116, 124, 126, 136, 137, 155, 158, 199, 207, 217, 235], "ζ = 1/2": [-6, 19, 28, 28, 40, 45, 51, 51, 51, 54, 60, 66, 69, 71, 76, 76, 83, 91, 96, 103, 108, 109, 109, 113, 116, 116, 125, 126, 136, 137, 155, 158, 199, 207, 217, 236]}, "(0, ζ, 0)": {"ζ = 0": [0, 0, 0, 2, 29, 35, 36, 41, 42, 55, 60, 61, 79, 80, 85, 87, 87, 98, 100, 102, 103, 107, 110, 112, 113, 115, 123, 125, 134, 135, 156, 183, 202, 207, 213, 231], "ζ = 1/4*": [11, 13, 31, 37, 45, 50, 51, 55, 57, 62, 66, 75, 79, 79, 81, 87, 94, 95, 101, 104, 109, 111, 114, 115, 116, 116, 122, 125, 129, 135, 170, 185, 190, 193, 215, 215], "ζ = 1/2": [10, 10, 38, 38, 48, 48, 57, 57, 67, 67, 69, 69, 80, 80, 94, 94, 100, 100, 106, 106, 112, 112, 117, 117, 120, 120, 126, 126, 135, 135, 164, 164, 189, 189, 213, 213]}, "(0, 0, ζ)": {"ζ = 0": [-6, 0, 0, 0, 30, 35, 36, 41, 42, 55, 60, 61, 77, 82, 85, 87, 87, 95, 100, 103, 106, 107, 111, 112, 113, 115, 125, 126, 135, 135, 156, 158, 202, 206, 213, 240], "ζ = 1/4*": [-5, 12, 17, 24, 27, 35, 36, 41, 44, 51, 57, 62, 78, 79, 80, 86, 92, 95, 100, 103, 104, 108, 109, 112, 114, 115, 123, 127, 132, 137, 156, 158, 204, 208, 214, 238], "ζ = 1/2": [-5, 21, 21, 26, 32, 36, 39, 42, 46, 48, 55, 60, 75, 77, 79, 85, 95, 96, 100, 102, 103, 109, 110, 111, 112, 116, 123, 127, 132, 138, 156, 159, 204, 211, 214, 235]}}, "density_of_states": {"bin_width_cm-1": 20, "percent_of_modes": [5, 7, 13, 12, 12, 21, 13, 1, 4, 5, 6, 1, 0], "percent_imaginary": 0.3}, "mean_frequency_cm-1": null, "zero_point_energy_meV_per_atom": null, "vibrational_entropy_J_per_K_mol_atoms": null, "isochoric_heat_capacity_J_per_K_mol_atoms": null}, "ground_state": {"method": "r²SCAN+rVV10", "program": "our DFT code", "energy_above_hull_meV_per_atom": 18, "magnetic_order": "none"}, "notes_on_the_results": {"notes": ["There are imaginary modes at 4 of the 8 wavevectors that were calculated. The lowest calculated mode is 6i cm⁻¹ at q = (1/2, 0, 1/2). It has 92% of its kinetic energy on Au, and moves the atoms mostly along b. Au moves furthest. So the crystal would probably distort at 0 K, unless zero-point motion prevents it. Heat can make such a structure stable, which harmonic phonons can't show.", "The sums over the modes don't count as values, since they need every mode to be real. With every imaginary mode, which is 0.3% of all, taken as a real one of the same size, the sums over the zone give a mean frequency of 101 cm⁻¹, a zero-point energy of 18.7 meV per atom, and at 298 K an entropy of 48.0 and a heat capacity of 24.3 J/(K·mol of atoms). The lowest gap in the spectrum runs from 144 to 155 cm⁻¹."]}, "run_times": {"this_property": ["Our DFT code, r²SCAN+rVV10 single point, 97 runs: from 15 s (12 atoms, 192 k-points) to 2.5 min (24 atoms, 96 k-points) on 16 vCPUs, summing to 1.9 h.", "Our DFT code, r²SCAN DFPT permittivity and Born charges with their ground state (12 atoms, 120 k-points, further k-points of its own for the field's response): 2.7 min on 16 vCPUs (AMD EPYC).", "phonopy, phonon spectrum and thermal properties from given force constants (12 atoms): 3 s on 4 vCPUs (AMD EPYC).", "phonopy, phonon density of states from given force constants (12 atoms): 2 s on 4 vCPUs (AMD EPYC).", "phonopy, phonon dispersion from given force constants (12 atoms): 1 s on 4 vCPUs (AMD EPYC).", "Together these used 31 vCPU-hours."]}}